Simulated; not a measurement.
{"material": "amorphous Sb₃₉Ge₂₁Se₄₀", "nominal_atomic_percent": {"Ge": 21.0, "Sb": 39.0, "Se": 40.0}, "how_its_cells_were_made": "A learned potential (a NEP) cooled 6 melts of about 100 atoms (starting temperature 1200 K) at 0.7 K/ps, under 0.3 GPa, and another, PET-MAD, annealed them. VASP, in r²SCAN+rVV10 without spin, then relaxed each glass's atoms and volume at 0 K. The melts were cooled under a load, which was chosen to bring six trial glasses near their measured densities. So fast a quench leaves more disorder than a real glass has, and the composition may really crystallise or unmix.", "cell": "Number 3 of 6. One cell's values scatter about the glass's.", "atoms_in_the_cell": {"Ge": 21, "Sb": 38, "Se": 39}, "structure": {"method": "A learned potential's quench, last relaxed in r²SCAN+rVV10 by our DFT code.", "cubic_cell_side_angstrom": 14.223, "positions_angstrom": {"Ge": [[7.06, 3.18, 13.45], [12.33, 1.69, 5.58], [6.81, 4.88, 2.55], [4.78, 13.54, 10.05], [3.06, 1.39, 1.24], [13.47, 4.11, 12.85], [3.49, 11.15, 2.76], [11.13, 9.84, 7.41], [9.84, 9.36, 0.87], [1.1, 2.42, 12.76], [7.03, 1.36, 0.94], [11.23, 3.02, 12.94], [5.93, 0.34, 6.41], [10.51, 7.15, 12.22], [9.02, 3.45, 11.88], [11.33, 6.11, 0.24], [12.74, 4.77, 9.22], [12.98, 5.6, 5.61], [10.61, 2.47, 8.68], [4.22, 1.55, 9.01], [3.13, 3.97, 12.99]], "Sb": [[2.24, 12.02, 6.11], [10.98, 13.66, 11.1], [5.63, 7.67, 11.41], [9.1, 6.81, 5.69], [9.36, 0.06, 0.78], [1.4, 9.28, 5.72], [13.74, 10.33, 3.77], [4.94, 0.02, 14.1], [1.31, 12.66, 3.44], [6.72, 0.07, 11.77], [4.47, 7.93, 0.03], [1.01, 0.65, 10.79], [11.98, 10.0, 12.17], [3.01, 7.27, 10.28], [4.35, 7.39, 7.12], [3.41, 10.42, 13.16], [1.17, 3.25, 4.21], [5.98, 3.62, 8.5], [2.38, 8.77, 2.17], [1.84, 9.94, 10.33], [4.12, 11.09, 8.95], [12.61, 2.99, 2.17], [4.01, 3.35, 4.92], [13.83, 5.36, 0.93], [8.84, 10.09, 9.96], [5.77, 10.47, 11.27], [12.15, 11.99, 5.55], [0.82, 10.52, 0.54], [14.08, 9.75, 8.16], [2.27, 6.55, 12.98], [7.03, 9.87, 7.64], [5.28, 11.58, 0.8], [8.74, 12.47, 12.84], [9.82, 12.24, 2.91], [6.24, 13.39, 3.98], [11.26, 3.86, 4.55], [14.07, 12.59, 7.62], [4.38, 5.82, 3.27]], "Se": [[0.82, 1.09, 0.56], [3.62, 0.77, 6.83], [10.62, 4.77, 8.06], [7.01, 2.56, 6.42], [8.56, 12.93, 5.04], [13.5, 5.88, 11.19], [0.01, 5.67, 7.68], [8.69, 1.92, 10.03], [7.25, 2.53, 3.01], [5.15, 3.16, 11.92], [8.66, 8.45, 13.3], [10.35, 3.79, 0.91], [8.64, 6.36, 3.13], [12.68, 2.48, 9.87], [11.65, 7.57, 5.43], [3.8, 4.78, 7.31], [0.32, 2.13, 6.42], [5.62, 7.46, 4.86], [12.41, 14.19, 3.94], [3.46, 0.84, 3.47], [2.93, 13.53, 11.9], [2.26, 2.69, 9.67], [8.24, 10.23, 2.36], [8.91, 9.44, 5.8], [8.87, 5.65, 11.1], [5.15, 11.09, 4.56], [3.61, 3.69, 1.11], [11.36, 7.85, 1.87], [14.09, 8.75, 13.09], [10.19, 11.88, 8.66], [0.78, 5.88, 4.38], [11.33, 11.14, 0.21], [10.41, 8.19, 9.12], [7.12, 5.33, 0.22], [10.73, 0.75, 7.1], [6.66, 7.35, 8.34], [12.02, 0.81, 13.17], [6.84, 13.42, 8.25], [13.14, 12.21, 11.45]]}}, "density": {"method": "The volume that VASP's r²SCAN+rVV10 gave after the learned potential's quench.", "known_error": "It was about 4% under the measured density in 32 chalcogenide glasses and films.", "g_per_cm3": 5.33}, "thermal_conductivity": {"method": "Calculated by the harmonic theory of Allen and Feldman, in r²SCAN+rVV10 without spin, by our plane-wave PAW DFT code. That relaxed the cell's atoms again at its volume, to 0.003 eV/Å, and found its force constants by perturbation theory, at 300 eV and Γ. They were interpolated to 4×4×4 wavevectors, with the long-ranged forces of the Born charges. A mode's diffusivity sums its couplings to the others by the heat flux, and we gave that sum's delta function a Gaussian's standard deviation of 0.37 meV, which is four spacings of the lower half of the modes. The modes have Bose–Einstein statistics, and the structure is frozen at every temperature. Anharmonicity, the long free paths of sound waves, any electrons' heat and a film's interfaces are left out.", "known_error": "It usually reads low, and it failed its check on changes. For about 35 chalcogenide glasses and films at room temperature, it gave a median of about 0.75 of the measured value, and 0.6 to 1.15 for eight in ten. Most bulk selenides read about 0.7, as did Ge₂Sb₂Te₅, the best-measured film, while one laboratory's films and two Te-rich glasses mostly read high. It followed the changes among bulk Ge–Ga–Se glasses, but among like tellurides it did worse than assuming none. Other temperatures are unchecked, and many such glasses soften or crystallise below 600 K.", "at_300_k_w_per_m_k": 0.157, "along_x_y_and_z_at_300_k_w_per_m_k": [0.148, 0.152, 0.169], "by_temperature_w_per_m_k": {"100 K": 0.144, "150 K": 0.151, "200 K": 0.154, "250 K": 0.156, "300 K": 0.157, "400 K": 0.157, "500 K": 0.158, "600 K": 0.158}}, "dielectric_response": {"method": "Perturbation theory in r²SCAN+rVV10 by our DFT code, on one shifted k-point, with the ions' part from the harmonic modes at Γ. One soft mode can dominate that part in a cell.", "known_error": "These weren't checked against measurements, and defect levels in a quenched cell's gap can inflate them. In 99 chalcogenide cells the electronic constant was a median 6% above that of a method in VASP, and the static one 9%. In this cell, the program warned that the k-points may be too few for this response.", "electronic_dielectric_constant": 15.6, "static_dielectric_constant": 22.7, "mean_born_charges_e": {"Ge": 2.03, "Sb": 1.04, "Se": -2.1}}, "run_times": ["r²SCAN+rVV10 relaxation, perturbation theory with a field and Allen–Feldman sums in our DFT code (98 atoms): 1,485 s on 16 vCPUs (AMD EPYC)."]}